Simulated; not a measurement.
{"formula": "Y2Ga", "space_group": "Pmmn", "property": "orbital make-up of the electronic states", "method": {"name": "r²SCAN, with Löwdin's projections of the states", "program": "our DFT code", "known_error": "In our tests on 61 crystals, our DFT code and VASP agreed within 0.05 eV on a centre and 1 point on a share nine times in ten, but another choice of orbitals often changes a share by 10 to 60% of itself, and typically moves a centre by 0.1 eV, or by 0.3 for an early metal's d and 0.7 for a metal's p."}, "notes": ["Our DFT code projects the states on free atoms' orbitals, made orthogonal by Löwdin's method, and our own script averages over energy, so counts and shares are approximate.", "A shell's centre is the mean energy of the middle 80% of its filled states, over all its element's atoms, and its marks are the means around their 10% and 90% points. Its count includes its share of the bonds, so a formally empty shell has one too.", "Energies are from the Fermi level, and states are counted down to −17 eV. A shell may have gaps between its marks, so its centre is a mean and needn't be a level. Weight in a distant band can pull a mark far out, and the centre too.", "Densities of states are of both spins, and are converged to about 5%, except beside narrow peaks and in dips. Those at the Fermi level are averaged over about 0.1 eV, so beside a steep edge they take in its tail.", "The rest of the states lies in shells that aren't named, such as most elements' outer s, or in no orbital, as between the atoms. Most metals' empty p shells aren't projected on, so their neighbours' counts and shares take in part of that weight.", "The d shell of Y is wide enough to take in part of the neighbours' states, so its weight in the filled states and at the Fermi level can be too high."], "caution": "The crystal's structure or ground state is in some doubt; see the notes after the results.", "structure": {"origin_choice": 2, "cell": {"a": 5.213, "b": 6.621, "c": 8.884}, "sites": [["Y", "2a", 0.25, 0.25, 0.0755], ["Y", "2b", 0.25, 0.75, 0.404], ["Y", "4e", 0.25, 0.5129, 0.7392], ["Ga", "2a", 0.25, 0.25, 0.4154], ["Ga", "2b", 0.25, 0.75, 0.0748]], "relaxed_in": "r²SCAN", "starting_structure": "a calculated one from the Alexandria database"}, "values": {"filled_shells": {"Y 4d": {"electrons_per_atom": 2.0, "centre_eV": -1.45, "lower_mark_eV": -4.7, "upper_mark_eV": -0.2}, "Ga 4s": {"electrons_per_atom": 1.2, "centre_eV": -6.16, "lower_mark_eV": -6.8, "upper_mark_eV": -4.8}, "Ga 4p": {"electrons_per_atom": 2.5, "centre_eV": -1.63, "lower_mark_eV": -3.0, "upper_mark_eV": -0.6}}, "states_at_the_fermi_level_per_eV_per_atom": 0.53, "mean_states_per_eV_per_atom_in_ranges_from_the_fermi_level": {"−1.5 to 0 eV": 0.88, "−0.3 to 0 eV": 0.71, "0 to 0.3 eV": 0.51, "0 to 1.5 eV": 0.8}, "shares_at_the_fermi_level_percent": {"Y 4d": 82, "Ga 4p": 12, "Ga 4s": 1, "the rest": 5}, "states_at_the_fermi_level_per_eV_per_atom_of_its_element": {"Y 4d": 0.65, "Ga 4s": 0.008, "Ga 4p": 0.19}}, "ground_state": {"method": "r²SCAN", "program": "our DFT code", "energy_above_hull_meV_per_atom": 73, "magnetic_order": "ferromagnetic"}, "notes_on_the_results": {"notes": ["Within 1.5 eV of the Fermi level the density of states, per eV and atom and averaged over about 0.1 eV, is highest (1.47) at −1.10 eV. It stays above half of that from −1.73 to −0.78 eV, which reaches beyond those 1.5 eV. Within 1.5 eV of the Fermi level it is lowest (0.49) at +0.10 eV.", "The remaining notes are on the crystal's structure and ground state.", "The crystal's relaxation began in space group P6_3/mmc with 6 atoms in the primitive cell, and didn't keep that symmetry.", "Another structure of this formula, one built by analogy with a form of Y₂Al, in space group Pnma, lies 36 meV per atom below the crystal.", "DFT often gives a metal weak moments that the real one lacks, so this one's may not be real."]}, "run_times": {"this_property": ["Our DFT code, r²SCAN single point with density of states (24 atoms, 126 k-points, 520-point k-mesh for the density of states, spin-polarised): 5.2 min on 16 vCPUs (AMD EPYC)."]}}